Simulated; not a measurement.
{"formula": "CH4O2N2", "space_group": "P2_12_12_1", "property": "electric field gradients and quadrupole couplings", "method": {"name": "r²SCAN+rVV10", "program": "dft", "known_error": "In our tests on 74 crystals, 83 quadrupole couplings of various elements lay typically 10% from the measured ones, and within 25% four times in five, though small ones can be far off."}, "notes": ["The gradients are for atoms at rest. Vzz is the tensor's principal value of largest size. A coupling is the size of eQVzz/h, for the isotope's tabulated quadrupole moment Q (Stone, IAEA, INDC(NDS)-0833, 2021). A site's number counts its element's sites in the structure's order.", "Our tests had no ²H, and no ¹⁴N in a molecule. Where water or a CH₃, NH₃ or NH₄ group turns, a measured coupling is an average, and can be far smaller.", "The remaining notes are on the crystal's structure and ground state.", "In a crystal of molecules, the gap in r²SCAN+rVV10 was typically 35 to 45% narrower than by G₀W₀ in our tests."], "caution": "Some of these results are doubtful; see the notes after them.", "values": {"sites": {"C": {"Vzz_1e21_V_per_m2": 2.99, "asymmetry": 0.29}, "H1": {"Vzz_1e21_V_per_m2": 2.43, "asymmetry": 0.07, "isotope": "2H", "quadrupole_coupling_size_MHz": 0.168, "highest_NQR_line_MHz": 0.129}, "H2": {"Vzz_1e21_V_per_m2": 2.11, "asymmetry": 0.09, "isotope": "2H", "quadrupole_coupling_size_MHz": 0.146, "highest_NQR_line_MHz": 0.113}, "H3": {"Vzz_1e21_V_per_m2": 2.29, "asymmetry": 0.08, "isotope": "2H", "quadrupole_coupling_size_MHz": 0.158, "highest_NQR_line_MHz": 0.122}, "H4": {"Vzz_1e21_V_per_m2": 2.99, "asymmetry": 0.23, "isotope": "2H", "quadrupole_coupling_size_MHz": 0.207, "highest_NQR_line_MHz": 0.167}, "O1": {"Vzz_1e21_V_per_m2": 11.2, "asymmetry": 0.92, "isotope": "17O", "quadrupole_coupling_size_MHz": 6.94, "highest_NQR_line_MHz": 1.86}, "O2": {"Vzz_1e21_V_per_m2": -12.7, "asymmetry": 0.75, "isotope": "17O", "quadrupole_coupling_size_MHz": 7.88, "highest_NQR_line_MHz": 2.17}, "N1": {"Vzz_1e21_V_per_m2": 7.08, "asymmetry": 0.1, "Vzz_axis": "towards a neighbouring N", "isotope": "14N", "quadrupole_coupling_size_MHz": 3.5, "highest_NQR_line_MHz": 2.71}, "N2": {"Vzz_1e21_V_per_m2": -11.8, "asymmetry": 0.82, "Vzz_axis": "at 69° to the line to its nearest atom, an H", "isotope": "14N", "quadrupole_coupling_size_MHz": 5.82, "highest_NQR_line_MHz": 5.57}}}, "structure": {"cell": {"a": 4.578, "b": 7.284, "c": 8.561}, "sites": [["C", "4a", 0.1151, 0.0161, 0.4952], ["H", "4a", 0.0609, 0.2228, 0.8531], ["H", "4a", 0.1559, 0.8491, 0.7718], ["H", "4a", 0.2133, 0.3446, 0.7037], ["H", "4a", 0.2981, 0.5128, 0.9147], ["O", "4a", 0.0431, 0.1249, 0.3869], ["O", "4a", 0.1493, 0.072, 0.0048], ["N", "4a", 0.0456, 0.3418, 0.7864], ["N", "4a", 0.0839, 0.5005, 0.882]], "relaxed_in": "r²SCAN+rVV10", "starting_structure": "a measured one from the Crystallography Open Database"}, "ground_state": {"method": "r²SCAN+rVV10", "program": "dft", "energy_above_hull_meV_per_atom": 133, "magnetic_order": "none"}, "notes_on_the_results": {"notes": ["By Löwdin's projections, N1's p orbital along the axis of Vzz holds 1.10 electrons, and the two across it 1.44 each on average; N2's p orbital along the axis of Vzz holds 1.71 electrons, and the two across it 1.14 each on average. These counts move charge from anions to cations, so they compare only between sites with like neighbours, and to about 0.03 electron. In our tests such counts followed large changes of a gradient, but not always those of about 10%.", "Where the asymmetry is near 1, Vzz's sign and axis say little."]}, "run_times": {"this_property": ["r²SCAN+rVV10 single point with electric field gradients (36 atoms, 144 k-points): 21 s on 16 vCPUs (Intel Xeon).", "r²SCAN+rVV10 single point (36 atoms, 144 k-points): 36 s on 16 vCPUs (Intel Xeon).", "Together these used 15 vCPU-minutes."]}}